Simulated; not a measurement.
{"formula": "C16H11N5S2", "space_group": "P-1", "property": "effective masses", "method": {"name": "r²SCAN+rVV10 without spin–orbit coupling or phonons, as the bare bands' conductivity masses, averaged over each edge's carriers at 300 K", "program": "The DFT code and BoltzTraP2 26.3.1"}, "notes": ["A carrier's mass is the harmonic mean over directions.", "The distance to the next band is the least at one k-point, among the states within 0.1 eV of the edge.", "A density-of-states mass gives the effective density of states at 300 K, and can lie under the conductivity mass where a band isn't parabolic.", "Values are capped at 50 mₑ. A heavier mass is only rough, and the interpolation's noise can make it far too light.", "Coordinates of k are in the reciprocal axes of the conventional cell.", "The remaining notes are on the crystal's structure and ground state.", "In a crystal of molecules, the gap in r²SCAN+rVV10 was typically 35 to 45% narrower than by G₀W₀ in our tests."], "caution": "Some of these results are doubtful; see the notes after them.", "values": {"electron_mass_mₑ": 2.9, "electron_masses_by_direction_mₑ": {"at 4° from c": 1.2, "at 4° from the normal to the ac plane": 5.9, "normal to the bc plane": 48}, "electron_density_of_states_mass_mₑ": 5.1, "effective_density_of_conduction_states_at_300_K_per_cm3": 2.9e+20, "conduction_bottom_at": "zone-boundary point k = (0.5, 0.5, 0.5)", "distance_to_the_next_conduction_band_eV": 0.02, "hole_mass_mₑ": 15, "hole_masses_by_direction_mₑ": {"along b": 5.5, "at 16° from c": "over 50", "at 12° from the normal to the bc plane": "over 50"}, "hole_density_of_states_mass_mₑ": 10, "effective_density_of_valence_states_at_300_K_per_cm3": 8.5e+20, "valence_top_at": "zone-boundary point k = (0.5, 0.5, 0)", "distance_to_the_next_valence_band_eV": 0.05}, "structure": {"cell": {"a": 8.628, "b": 8.414, "c": 10.325, "alpha": 78.76, "beta": 75.09, "gamma": 86.39}, "sites": [["C", "2i", -0.0055, 0.2078, 0.0656], ["C", "2i", 0.0155, 0.2616, 0.8307], ["C", "2i", 0.091, 0.3076, 0.5816], ["C", "2i", 0.0973, 0.8513, 0.6759], ["C", "2i", 0.1071, 0.7636, 0.8027], ["C", "2i", 0.1953, 0.8151, 0.554], ["C", "2i", 0.1987, 0.2214, 0.645], ["C", "2i", 0.2264, 0.6418, 0.8033], ["C", "2i", 0.2429, 0.1069, 0.1396], ["C", "2i", 0.2561, 0.2247, 0.2143], ["C", "2i", 0.3047, 0.6876, 0.554], ["C", "2i", 0.3204, 0.6015, 0.6805], ["C", "2i", 0.3451, 0.9717, 0.1404], ["C", "2i", 0.3689, 0.2053, 0.2907], ["C", "2i", 0.4598, 0.9549, 0.2153], ["C", "2i", 0.4719, 0.0712, 0.291], ["H", "2i", 0.0123, 0.9511, 0.671], ["H", "2i", 0.0987, 0.3397, 0.4739], ["H", "2i", 0.1847, 0.8884, 0.4579], ["H", "2i", 0.1848, 0.1055, 0.9573], ["H", "2i", 0.1798, 0.3317, 0.2115], ["H", "2i", 0.3122, 0.1747, 0.5923], ["H", "2i", 0.3355, 0.8808, 0.0813], ["H", "2i", 0.3792, 0.655, 0.4608], ["H", "2i", 0.3784, 0.2983, 0.3475], ["H", "2i", 0.4382, 0.9409, 0.651], ["H", "2i", 0.5388, 0.8497, 0.2139], ["N", "2i", 0.065, 0.7338, 0.0395], ["N", "2i", 0.1356, 0.1251, 0.0546], ["N", "2i", 0.1561, 0.1938, 0.784], ["N", "2i", 0.4294, 0.4269, 0.8238], ["N", "2i", 0.4306, 0.4788, 0.6992], ["S", "2i", 0.0731, 0.6414, 0.2993], ["S", "2i", 0.291, 0.5242, 0.9337]], "relaxed_in": "r²SCAN+rVV10", "starting_structure": "a measured one from the Crystallography Open Database"}, "ground_state": {"method": "r²SCAN+rVV10", "program": "dft", "energy_above_hull_meV_per_atom": 253, "magnetic_order": "none"}, "notes_on_the_results": {"notes": ["The valence band comes within 0.02 eV of its top at the zone-boundary point k = (0.5, 0.5, 0.5) too.", "Holes, whose edge lies at the zone-boundary point k = (0.5, 0.5, 0): 5.52 mₑ along b, 94 at 16° from c and 200 at 12° from the normal to the bc plane, with a harmonic mean of 15.2. Their band comes within 0.02 eV of that edge at the zone-boundary point k = (0.5, 0.5, 0.5), where the gap counts as direct. Their density-of-states mass, with all bands and valleys, is 10.5 mₑ. At the edge's own wavevector, the next band lies 0.26 eV lower. Among the states within 0.1 eV of the edge, that vertical distance falls to about 0.05 eV.", "The remaining notes are on the crystal's structure and ground state.", "Its volume ends 7% smaller than in the measured structure from which it began. The calculation leaves out thermal and zero-point expansion."], "on_the_method": {"known_error": "We have no test on crystals of molecules or on bands as narrow as its holes', whose masses depend strongly on the functional, and whose real carriers often hop as small polarons."}}, "run_times": {"this_property": ["r²SCAN+rVV10 single point with band energies, 6 runs (68 atoms, 18 k-points): from 8 s (bands at 1 k-point) to 54 s (bands at 320 k-points) on 16 vCPUs (AMD EPYC), summing to 3.5 min.", "BoltzTraP2, band interpolation and Boltzmann transport (68 atoms, 4 bands, 557 irreducible k-points): 5 s on 4 vCPUs (Intel Xeon).", "Together these used 56 vCPU-minutes."]}}